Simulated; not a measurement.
{"formula": "LaCeGeI2", "space_group": "P3m1", "property": "a calculation that gave no result", "of": {"calculation": "a calculation of field gradients", "settings": {"element": "I", "spin_orbit": false}}, "method": {"name": "a calculation of field gradients, for the crystal as relaxed in r²SCAN+rVV10", "program": "dft"}, "notes": ["The remaining notes are on the crystal's structure and ground state.", "r²SCAN leaves the 4f electron of trivalent Ce at the Fermi level, which can make an insulator a metal. A partly filled 4f shell has several states in r²SCAN, and a calculation can end in one that is up to 0.1 eV per atom above the lowest.", "The ground state leaves out spin–orbit coupling, which may narrow or close its gap.", "Beside the open 4f shell of trivalent Ce, Eu or Yb, the gap in r²SCAN+rVV10 usually opens at the 4f levels, and was 4 to 8 times too narrow in our tests on five oxides.", "r²SCAN+rVV10 can choose the wrong magnetic order, or give one to a crystal that really has none."], "caution": "The crystal's structure or ground state is in some doubt; see the notes after the results.", "structure": {"cell": {"a": 4.441, "c": 10.849}, "sites": [["La", "1a", 0, 0, 0], ["Ce", "1b", "1/3", "2/3", 0.3074], ["Ge", "1c", "2/3", "1/3", 0.1557], ["I", "1a", 0, 0, 0.4941], ["I", "1b", "1/3", "2/3", 0.8084]], "relaxed_in": "r²SCAN+rVV10", "starting_structure": "a calculated one from the Open Quantum Materials Database"}, "ground_state": {"method": "r²SCAN+rVV10", "program": "dft", "energy_above_hull_meV_per_atom": 2, "magnetic_order": "antiferromagnetic", "kind_of_order_is_decided_in_this_method": false}, "notes_on_the_results": {"notes": ["The electrons settled in another state when they were calculated again.", "The remaining notes are on the crystal's structure and ground state.", "The magnetic order is undecided, since the states that were compared may fill their orbitals differently."]}, "run_times": {"this_calculation": ["r²SCAN+rVV10 single point with electric field gradients, 3 runs (10 atoms, 288 k-points, spin-polarised): 4.7 to 19 min each on 16 vCPUs, summing to 33 min."]}}